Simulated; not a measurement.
{"material": "amorphous Si₀.₈Al₀.₂O₁.₉ on GaN", "family": "amorphous insulators on GaN and silicon carbide", "design": {"channel": "GaN", "host": "Si", "guest": "Al", "share": 0.2, "nitrogen": 0}, "what": "band alignment of amorphous Si₀.₈Al₀.₂O₁.₉ on GaN(0001)", "method": "The line-up is the mean of 10 stacks in r²SCAN, and the insulator's edges are the median of 6 vibrating cells in dielectric-dependent PBE0. All were quenched with the learned potential PET-MAD. The channel's edges are HSE06's, with spin–orbit coupling. The code is our DFT code, but for the channel's lattice and spin–orbit shift and the permittivity, which are VASP's. The interfaces are abrupt, with no interlayer. A stack has a gap if r²SCAN gives it over 0.3 eV at its one k-point. The others are averaged in, and the barriers are unsound if they are the majority. The optical permittivity is from r²SCAN in VASP.", "check_against_measurements": {"summary": "Barriers for holes were compared with 18 photoemission values from three groups, mostly of simple oxides on GaN. A change of insulator within one group's values was 0.63 eV off, against 1.03 eV for predicting no change, but among the metal oxides alone it was hardly better than predicting no change. Barriers for electrons failed the same check (1.6 eV off, no better than no change), and oxynitrides, the interface's own dipole and the other properties are unchecked.", "properties": {"barrier for holes": {"bar": "missed, with an error in a change of 0.63 eV, where 0.5 was allowed and predicting no change gives 1.03", "least_change_taken_as_resolved": "0.65 eV"}}, "failed": {"barrier for electrons": "an error in a change of 1.63 eV, against a bar of 0.50 and 1.60 for predicting no change"}}, "known_limit": "Against 12 measured cases on GaN and SiC, ten of this method's conduction edges were within about 0.8 eV, as often high as low. MgO's was about 3 eV too low, and that of an oxide of Al and Ti 1.5 eV too high. So a change in the barrier for electrons between insulators was no better than predicting none.", "caveats": ["By our own rule, a cell is partly crystallised if its cations' strongest Bragg peak is over half a perfect crystal's. Glassy ones have 0.15 to 0.4 of it, and some lie between.", "The hybrid's gaps of these glasses can miss those of real films by about 2 eV either way. Silica's is 9.9 eV against a measured 8.9 (Afanas'ev and Stesmans, 2000), and MgO's barriers on GaN are 2.3 eV for holes and 0.1 for electrons, against a measured 1.2 and 2.8 (Supardan and colleagues, 2019)."], "against_photoemission": "This very pair wasn't compared. In the check's SiO₂ on GaN, the barrier for holes is within 0.1 eV of the median of 2 series of measurements (whose values span 1.2 eV). This design may miss by another amount.", "percent_of_stacks_with_a_gap": 100.0, "channel_gap_ev": 3.154, "values": {"electron_barrier_ev": 3.688, "hole_barrier_ev": 2.135, "insulator_gap_ev": 8.977, "density_g_cm3": 2.261, "optical_permittivity": 2.173}, "standard_errors_of_sampling": {"electron_barrier_ev": 0.261, "hole_barrier_ev": 0.254, "insulator_gap_ev": 0.118, "density_g_cm3": 0.059, "optical_permittivity": 0.037}, "partly_crystallised_but_counted_with_the_rest": {"stacks": "0 of 10", "cells_of_the_glass": "0 of 6"}, "definitions": "The barrier for holes is the channel's valence edge less the insulator's, and that for electrons is the insulator's conduction edge less the channel's. By our own rule, the glass's valence edge passes over one filled level for every 20 anions, which in oxides usually puts it 0.2 to 0.7 eV under the highest, and with nitrogen can put it further. Its conduction edge passes over up to as many empty levels that are spread over fewer than ten atoms.", "run_times": ["r²SCAN and HSE06 on the channel's crystal in our DFT code (4 atoms): 11 s on 16 vCPUs (Intel Xeon).", "melt, quench and vibrations of the glass with PET-MAD, 6 runs (116 atoms): 2,184 to 2,346 s each on 4 vCPUs (AMD EPYC).", "r²SCAN relaxation of the glass in our DFT code, 6 runs (116 atoms): 107 to 225 s each on 16 vCPUs (AMD EPYC, Intel Xeon).", "levels of the glass in our DFT code, once with HSE06 and twice with dielectric-dependent PBE0, 6 runs (116 atoms): 189 to 423 s each on 16 vCPUs (AMD EPYC).", "melt and quench of the insulator on the channel with PET-MAD, 10 runs (293 atoms): 692 to 1,812 s each on 16 vCPUs (AMD EPYC, Intel Xeon).", "r²SCAN relaxation of the stack in our DFT code, 10 runs (383 atoms): 244 to 848 s each on 16 vCPUs (AMD EPYC, Intel Xeon)."]}